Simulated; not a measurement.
{"formula": "ZrNb4Ir5", "space_group": "P4/mmm", "property": "optical response and colour of a metal", "method": {"name": "r²SCAN", "program": "dft", "known_error": "In our tests on 21 metals, its reflectance near 633 nm missed the measured one by 4 percentage points in the median, but by 19 to 28 in copper, TiN and AuAl₂, and in an earlier test by 38 in VN."}, "notes": ["The spectrum is that of independent particles, without local fields or spin–orbit coupling. The free electrons' damping isn't calculated, but taken as 0.1 eV. The transitions between bands are smeared by 0.1 eV, and their lifetimes, which would smooth peaks and dips, are left out.", "A reflectance is a flat surface's at normal incidence, and the colour is that of its mirror reflection in daylight. They and ε are means over polarisations. The film is free-standing and has that mean ε, and the sunlight is AM1.5G. The sphere is far smaller than the wavelength, and a value for a range is a mean over photon energy.", "The lowest plasmon is taken as the first energy at which ε₁ rises through zero with an ε₂ under 2, or under 5 if that zero is sharp. The strongest peak of energy loss can lie far higher. Over 8 eV ε₁ often grazes zero, so the plasmon can be many eV wide, and another zero could have counted. Its energy hasn't been tested against measurement."], "structure": {"cell": {"a": 2.902, "c": 19.202}, "sites": [["Zr", "1a", 0, 0, 0], ["Nb", "2g", 0, 0, 0.2014], ["Nb", "2g", 0, 0, 0.4006], ["Ir", "1d", 0.5, 0.5, 0.5], ["Ir", "2h", 0.5, 0.5, 0.1049], ["Ir", "2h", 0.5, 0.5, 0.3005]], "relaxed_in": "r²SCAN", "starting_structure": "a calculated one from the Alexandria database"}, "values": {"unscreened_plasma_energy_of_free_electrons_eV": 6.92, "least_unscreened_plasma_energy_over_polarisations_eV": 6.37, "polarisation_of_plasmon_and_onset": "across c", "lowest_plasmon_eV": 13.25, "interband_onset_eV": null, "reflectance_percent": {"450 nm": 61, "550 nm": 56, "633 nm": 51, "650 nm": 50}, "permittivity_at_633_nm": {"ε1": 15, "ε2": 24}, "interband_ε2": {"0.5 eV": 55, "0.75 eV": 27, "1 eV": 10, "1.25 eV": 6.9, "1.5 eV": 7.8, "2 eV": 24, "3 eV": 27, "5 eV": 13}, "colour_CIELAB": {"L*": 79, "a*": -2, "b*": -5, "C*": 5}, "sunlight_absorbed_by_an_opaque_piece_percent": 37, "daylight_through_a_10_nm_film_percent": 14, "width_of_hyperbolic_range_eV": 0.0, "absorption_of_a_small_sphere_in_water_um2_per_um3": {"400 to 700 nm": 7.9, "700 to 1350 nm": 7.0}, "mean_interband_ε2_from_800_to_2500_nm": 18}, "ground_state": {"method": "r²SCAN", "program": "dft", "energy_above_hull_meV_per_atom": 56, "magnetic_order": "none"}, "notes_on_the_results": {"notes": ["The free electrons' plasma energy is 6.92 eV (7.2 across c and 6.4 along c). The plasmon is given for light polarised across c, where the crystal conducts best. That polarisation's ε₁ first rises through zero at 1.48 eV, but with an ε₂ of 9.3 that is too damped to count as a plasmon. The lowest zero that is sharp, or has little loss, is the plasmon at 13.25 eV.", "Up to 8 eV, the mean ε₂ of the transitions between bands has a local peak of 32 at 2.6 eV. For light polarised across c, the ε₂ of the transitions between bands is already over 1 at 0.3 eV, the lowest energy that is looked at, so no onset is given. A clear window, in which it stays under 1 just above the plasmon, is looked for only where the plasmon lies under 5 eV.", "At 633 nm, depending on the polarisation, it reflects 54% across c and 46% along c, a contrast of 7 points by the unrounded values.", "Between 0.5 and 5 eV, a small sphere of it in water absorbs with its most prominent peak at 1.43 eV, where its cross-section for each volume is 18 μm² per μm³ and ε is −2.9 + 7.4i for the polarisation that absorbs most. By 5 eV that cross-section has risen further, to 42. The sphere's plasmon needs ε₁ near −3.5 and a small ε₂.", "From 3.23 eV to 4.66 eV, ε₁ is negative for one polarisation and positive for another, and that is the widest of several such stretches. But to count as hyperbolic it has to be larger in size than ε₂ in both, and no such range is 0.05 eV wide. Within that stretch it comes nearest at 3.68 eV, where ε is −5.9 + 17i across c and 2.8 + 17i along c."]}, "run_times": {"this_property": ["r²SCAN single point with independent-particle optics (10 atoms, 484 k-points, 242-point k-mesh for the optics, 178 bands, k·p interpolation between the k-points): 2.5 min on 4 vCPUs (AMD EPYC)."]}}